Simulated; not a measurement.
{"formula": "Ge", "space_group": "P6_3/mmc", "property": "self-trapping of a carrier as a small polaron", "of": {"carrier": "electron"}, "method": {"name": "r²SCAN supercell at one k-point, searched from several distortions in PBEsol, with the carrier's self-interaction avoided by taking its energy from an orbital of the distorted, neutral cell and its forces from a run with a twentieth of it", "program": "VASP 6.6.1, with our DFT code for the permittivities", "known_error": "In 34 cases in oxides and halides, of which only three were free holes, it agreed with measurement on whether a carrier traps itself."}, "caution": "The crystal's structure or ground state is in some doubt; see the notes after the results.", "values": {"trapping_energy_eV": 0.0}, "structure": {"cell": {"a": 4.004, "c": 13.144}, "sites": [["Ge", "4e", 0, 0, 0.0932], ["Ge", "4f", "1/3", "2/3", 0.1559]], "relaxed_in": "r²SCAN", "starting_structure": "a calculated one from the Materials Project"}, "ground_state": {"method": "r²SCAN", "program": "our DFT code", "energy_above_hull_meV_per_atom": 8, "magnetic_order": "none"}, "notes_on_the_results": {"notes": ["The supercell has 56 atoms, and its images lie 10.6 Å apart. In that cell, at one mean-value k-point, away from Γ, VASP relaxed two starting distortions with PBEsol, in which none bound the electron, and then the likeliest of them with r²SCAN. In r²SCAN, at that k-point, the undistorted cell's lowest empty orbital is 100% on Ge, counting only what lies within spheres about the atoms, which would miss much of it if it is s-like.", "No self-trapped electron was found. From the likeliest starting structure it spread too far to count as localised in both functionals, even when the forces that it exerts on the atoms were artificially increased. So the trapping energy is given as 0. A large polaron, wider than the cell, isn't ruled out.", "The remaining notes are on the crystal's structure and ground state.", "Another structure of this formula, a measured one (COD 9011999) in space group Fd-3m, lies 7 meV per atom below the crystal.", "In r²SCAN, a gap as narrow as this crystal's is often half the real one, or less."]}, "run_times": {"this_property": ["Our DFT code, r²SCAN single point (8 atoms, 72 k-points): 5 s on 4 vCPUs (AMD EPYC).", "Our DFT code, r²SCAN DFPT permittivity and Born charges with their ground state (8 atoms, 72 k-points): 4.7 min on 4 vCPUs (AMD EPYC).", "Our DFT code, r²SCAN DFPT Γ-point phonons with their ground state (8 atoms, 72 k-points): 3.4 min on 16 vCPUs (AMD EPYC)."]}}